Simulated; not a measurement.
{"formula": "MgV2O6", "space_group": "Amm2", "property": "second-order optical susceptibility", "method": {"name": "r²SCAN perturbation theory to third order, for the electrons at low frequency with the ions held", "program": "The DFT code, with our own scripts for the figures over directions", "known_error": "In our tests on 17 crystals with gaps over 1.5 eV in r²SCAN, a main entry was typically 15% from the one measured with infrared light and at worst 3 times it, in NaNO₂, and small entries were far rougher."}, "notes": ["The response has local fields but no excitons, and keeps r²SCAN's own gap, which is about 2.4 eV on its k-mesh, though a mesh can miss the band edges.", "d is half of χ⁽²⁾, in Voigt's notation with x, y and z along a, b and c. Symmetry, and Kleinman's at low frequency, gives the entries that aren't listed, and all change sign in the inverted crystal.", "A powder's d is Kurtz and Perry's root mean square over orientations, which ignores phase matching. The largest d is a size, without its sign.", "Miller's ratio is the powder's d over the cube of the mean linear susceptibility.", "The remaining notes are on the crystal's structure and ground state.", "In our tests on thirteen oxides of pentavalent V, the gap in r²SCAN was from 13% narrower than the measured one to 30% wider, and more often wider."], "caution": "The crystal's structure or ground state is in some doubt; see the notes after the results.", "structure": {"cell": {"a": 5.134, "b": 5.42, "c": 9.587}, "sites": [["Mg", "2a", 0, 0, 0], ["V", "2a", 0, 0, 0.3756], ["V", "2b", 0.5, 0, 0.4986], ["O", "2a", 0, 0, 0.205], ["O", "2b", 0.5, 0, 0.6624], ["O", "8f", 0.2426, 0.2228, 0.44]], "relaxed_in": "r²SCAN", "starting_structure": "a calculated one from the Materials Project"}, "values": {"powder_d_pm_per_V": 1.23, "largest_d_with_pump_and_harmonic_polarised_alike_pm_per_V": 2.04, "light_polarised_for_that_d": "at θ = 50° from z and φ = 0° from x", "d_pm_per_V": {"d31": -1.58, "d33": -0.96, "d32": -0.24}, "refractive_indices_for_light_polarised": {"along a": 2.118, "along b": 1.646, "along c": 1.717}, "miller_ratio_pm_per_V": 0.091}, "ground_state": {"method": "r²SCAN", "program": "dft", "energy_above_hull_meV_per_atom": 81, "magnetic_order": "none"}, "notes_on_the_results": {"notes": ["The remaining notes are on the crystal's structure and ground state.", "The crystal lies 81 meV per atom above another structure of this formula, one built by analogy with a form of NiV₂O₆, in space group C2/c.", "Another structure of this formula, a measured one (COD 1522587) in space group C2/m, lies 68 meV per atom below the crystal."]}, "run_times": {"this_property": ["r²SCAN DFPT Raman tensors and χ⁽²⁾ with their ground state (9 atoms, 5×5×5 k-mesh, further k-points of its own for the field's response): 26 s on 16 vCPUs (AMD EPYC)."]}}